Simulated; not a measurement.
{"formula": "Rb2AgNp3S8", "space_group": "P1", "property": "Bader charges", "method": {"name": "r²SCAN+rVV10, with Bader's analysis of the density", "program": "our DFT code", "known_error": "In our tests on over 100 crystals, our DFT code's and VASP's mean charges of an element differed by 0.01 e in the median, and by about 0.3 e at most, in perchlorates, where our DFT code's match a calculation with all the electrons."}, "notes": ["Sites are numbered by element in the order of the structure's list, and are given only where an element's atoms differ by 0.05 e or more.", "A Bader charge is not an oxidation state: in a salt it's usually smaller, and in an alloy it also counts how the atoms share the space.", "Our own script averages the atoms' charges, and gives any maximum of the density on a bond between two like atoms of a non-metal or metalloid to those atoms.", "The values leave out spin–orbit coupling.", "The remaining notes are on the crystal's structure and ground state.", "A partly filled 5f shell has several states in r²SCAN, and a calculation can end in one that is up to 0.1 eV per atom above the lowest, with another gap and another ranking of the magnetic orders. An order of the 5f electrons can distort a crystal far more here than it really does: in our tests it strained a cubic one by 3.5%.", "The ground state's moments on neptunium are the spins alone, without the orbital moments that spin–orbit coupling brings. The real moments on neptunium, and their order, may be quite different, or they may vanish.", "r²SCAN puts the filled 5f levels of neptunium too high and the empty ones too low, so the real gap may be much wider than r²SCAN's.", "r²SCAN+rVV10 can choose the wrong magnetic order, or give one to a crystal that really has none."], "caution": "The crystal's structure or ground state is in some doubt; see the notes after the results.", "values": {"mean_charges_e": {"Rb": 0.84, "Ag": 0.49, "Np": 2.03, "S": -1.03}, "charges_of_unlike_sites_e": {"S1": -1.06, "S2": -1.02, "S3": -1.13, "S4": -1.02, "S5": -1.03, "S6": -1.06, "S7": -0.91, "S8": -1.05}, "mean_basin_volumes_Å3": {"Rb": 28.7, "Ag": 19.9, "Np": 18.8, "S": 32.1}}, "structure": {"cell": {"a": 7.861, "b": 7.936, "c": 8.073, "alpha": 103.75, "beta": 90.95, "gamma": 119.02}, "sites": [["Rb", "1a", 0, 0, 0], ["Rb", "1a", 0.3342, 0.676, 0.0106], ["Ag", "1a", 0.8656, 0.765, 0.486], ["Np", "1a", 0.4199, 0.3341, 0.5107], ["Np", "1a", 0.4215, 0.8402, 0.5198], ["Np", "1a", 0.916, 0.3343, 0.5088], ["S", "1a", 0.1125, 0.7229, 0.6893], ["S", "1a", 0.1375, 0.2549, 0.6945], ["S", "1a", 0.2217, 0.4442, 0.3233], ["S", "1a", 0.2314, 0.9548, 0.3346], ["S", "1a", 0.5992, 0.712, 0.7018], ["S", "1a", 0.6196, 0.2326, 0.7007], ["S", "1a", 0.685, 0.3915, 0.3092], ["S", "1a", 0.7195, 0.9429, 0.3342]], "relaxed_in": "r²SCAN+rVV10", "starting_structure": "a calculated one from the Alexandria database"}, "ground_state": {"method": "r²SCAN+rVV10", "program": "our DFT code", "energy_above_hull_meV_per_atom": 113, "magnetic_order": "ferromagnetic", "kind_of_order_is_decided_in_this_method": false}, "notes_on_the_results": {"notes": ["The basins leave out 8% of the cell, where the density is under 0.001 electrons per bohr³.", "The remaining notes are on the crystal's structure and ground state.", "The crystal's relaxation began in space group R3m with 14 atoms in the primitive cell, and didn't keep that symmetry.", "The magnetic order is undecided, since an order that lay near or below parallel spins in rougher runs has no final run on this structure."]}, "run_times": {"this_property": ["Our DFT code, r²SCAN+rVV10 single point with Bader charges, with its SCF unconverged (28 atoms, 100 k-points, spin-polarised): 15 min on 16 vCPUs (AMD EPYC).", "Our DFT code, r²SCAN+rVV10 single point with Bader charges (28 atoms, 100 k-points, spin-polarised): 66 min on 32 vCPUs (Intel Xeon).", "Together these used 39 vCPU-hours."]}}